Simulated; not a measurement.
{"formula": "Sc4Se2S", "space_group": "Cmmm", "property": "relaxed structure and formation energy", "method": {"name": "r²SCAN", "program": "dft", "known_error": "On compounds other than oxides and halides in our tests, it missed measured formation enthalpies by 0.06 eV per atom and volumes by 1.6% on average. Its competing phases and elements may have used any of our builds. Put on one zero, their energies agreed within 0.13 meV per atom in nine of ten, but about one magnetic run in fifty ended in another state."}, "notes": ["A learned potential took the relaxation's first steps, and DFT finished it. No distortion of lower symmetry was looked for, except any that an order of spins or orbitals brings, so the crystal may be unstable against one.", "The hull is built from a list of measured and predicted phases of these elements, in the same method. Most of those were relaxed by a learned potential and then loosely by DFT, which in a few left the potential's cell as it was.", "In our tests the cohesive energies of 22 transition metals missed by 0.4 eV per atom on average, and a compound carries its elements' errors in proportion.", "The states at the Fermi level are averaged over about 0.1 eV.", "A label such as Sc1 counts that element's sites, in the structure's order.", "The formation energy is relative to hcp Sc (ferromagnetic in r²SCAN, unlike the real metal; the moments lower that metal by about 40 meV per Sc atom), trigonal Se and orthorhombic S₈.", "Our list of phases has no other structure of this formula, so none was compared."], "structure": {"cell": {"a": 7.479, "b": 10.537, "c": 3.76}, "sites": [["Sc", "4g", 0.2598, 0, 0], ["Sc", "4j", 0, 0.2568, 0.5], ["Se", "4e", 0.25, 0.25, 0], ["S", "2c", 0.5, 0, 0.5]], "relaxed_in": "r²SCAN", "before_relaxation": {"source": "a calculated one from the Alexandria database", "space_group": "Cmmm", "cell": {"a": 7.494, "b": 10.597, "c": 3.771}, "sites": [["Sc", "4g", 0.2603, 0, 0], ["Sc", "4j", 0, 0.2595, 0.5], ["Se", "4e", 0.25, 0.25, 0], ["S", "2c", 0.5, 0, 0.5]]}}, "values": {"formation_energy_eV_per_atom": -1.581, "energy_above_hull_meV_per_atom": 96, "cohesive_energy_eV_per_atom": 5.03, "band_gap_eV": 0.0, "states_at_fermi_level_per_eV_per_atom": 0.47, "unenhanced_sommerfeld_coefficient_mJ_per_K2_per_mol_of_atoms": 1.1, "density_g_per_cm3": 4.14, "volume_Å3_per_atom": 21.17, "magnetic_order": "none", "dimensions_of_bonding": 3, "is_polar": false, "nearest_neighbours_Å": {"Sc–S": 2.56, "Sc–Se": 2.64}, "neighbours": {"Sc1": "2 S at 2.60 Å, 2 Se at 2.64 Å and 12 Sc at 3.59 to 3.89 Å", "Sc2": "1 S at 2.56 Å, 4 Se at 2.65 Å and 12 Sc at 3.65 to 3.83 Å", "Se": "6 Sc (2 at 2.64 and 4 at 2.65 Å)", "S": "6 Sc (2 at 2.56 and 4 at 2.60 Å)"}, "lowest_mixture_of_other_formulas": [{"formula": "Sc2SeS", "space_group": "P6_3/mmc", "share_of_atoms": 0.571, "formation_energy_eV_per_atom": -2.017, "structure_is_by_analogy": true}, {"formula": "ScSe", "space_group": "P6_3/mmc", "share_of_atoms": 0.286, "formation_energy_eV_per_atom": -1.836, "structure_is_by_analogy": true}, {"formula": "Sc", "share_of_atoms": 0.143}], "energy_above_that_mixture_meV_per_atom": 96}, "notes_on_the_results": {"notes": ["Through its 2 Se and 2 S, Sc1 shares edges with 5 Sc, and corners with 10 Sc (Sc–S/Se–Sc 93 to 180°). Through its 4 Se and 1 S, Sc2 shares edges with 8 Sc, and corners with 9 Sc (Sc–Se/S–Sc 93 to 180°).", "The ScSe in the mixture lies 33 meV per atom below a measured form, which is in space group Fm-3m (COD 1537916).", "No lower state came from starting with parallel spins."]}, "run_times": {"relaxation_and_ground_state": ["The learned potential PET-MAD, first guess at the structure, which DFT may not use (7 atoms): 10 s on 4 vCPUs (Intel Xeon).", "r²SCAN single point, 5 runs (7 atoms): from 7 s (240 k-points, light settings) to 17 s (54 k-points, spin-polarised) on 4 vCPUs, summing to 61 s.", "r²SCAN relaxation (7 atoms, 250 k-points, 5 steps): 15 s on 4 vCPUs (Intel Xeon 6975P-C).", "r²SCAN single point with band energies (7 atoms, 324 k-points, bands at 247 k-points): 49 s on 4 vCPUs (Intel Xeon).", "Together these used 9.0 vCPU-minutes."]}}